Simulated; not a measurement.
{"formula": "C6H4BaN2O5", "space_group": "P-1", "property": "refractive index and optical absorption", "method": {"name": "r²SCAN+rVV10 by independent particles, moved to HSE06's gap, without excitons, local fields, phonons or spin–orbit coupling", "program": "dft", "known_error": "In our tests on 54 crystals with direct gaps over 1.2 eV, it missed the refractive index measured below the gap by 3% on average, while Abbe numbers were about a quarter too high, and absorption near the edge was often only half the measured."}, "notes": ["Local fields, which are strong in a molecule or a molecular ion, would lower the index most along its bonds, and can halve the birefringence, though they hardly changed a carbonate's.", "The nitrate ion also absorbs light near 4.1 eV, by an excitation within the ion, which a band gap leaves out (in water at 303 nm: Holliman et al., 2017, Sci. Rep. 7, 11105).", "Coordinates of k are in the reciprocal axes of the conventional cell.", "The remaining notes are on the crystal's structure and ground state.", "The gap in r²SCAN+rVV10 is typically 20 to 30% too narrow, by our tests."], "structure": {"cell": {"a": 5.577, "b": 7.897, "c": 9.776, "alpha": 94.11, "beta": 106.26, "gamma": 97.04}, "sites": [["Ba", "2i", 0.1803, 0.2837, 0.4484], ["C", "2i", 0.0648, 0.2348, 0.9089], ["C", "2i", 0.1131, 0.1956, 0.0491], ["C", "2i", 0.1407, 0.6814, 0.1468], ["C", "2i", 0.1881, 0.616, 0.2911], ["C", "2i", 0.229, 0.6893, 0.9215], ["C", "2i", 0.2947, 0.6479, 0.0614], ["O", "2i", 0.0087, 0.6001, 0.3464], ["O", "2i", 0.2235, 0.0152, 0.6297], ["O", "2i", 0.3722, 0.7736, 0.6352], ["O", "2i", 0.3791, 0.9886, 0.3518], ["O", "2i", 0.3986, 0.5679, 0.3446], ["N", "2i", 0.0261, 0.7639, 0.8651], ["N", "2i", 0.4069, 0.9346, 0.6383], ["H", "2i", 0.1839, 0.2016, 0.8437], ["H", "2i", 0.2718, 0.1303, 0.0962], ["H", "2i", 0.3378, 0.6576, 0.8495], ["H", "2i", 0.4579, 0.5853, 0.1033]], "relaxed_in": "r²SCAN+rVV10", "starting_structure": "a measured one from the Crystallography Open Database"}, "values": {"refractive_index_at_long_wavelengths": 1.76, "electronic_permittivity": 3.1, "refractive_index_at_589_nm": 1.8, "refractive_index_at_589_nm_by_polarisation": {"at 40° from b": 1.63, "at 20° from c": 1.83, "at 23° from a": 1.92}, "birefringence_at_long_wavelengths": 0.266, "birefringence_at_589_nm": 0.293, "abbe_number": 26, "onset_of_direct_absorption_at_1_per_μm_eV": 4.55, "onset_above_band_gap_eV": 0.09, "onset_of_direct_absorption_at_10_per_μm_eV": 4.63, "direct_absorption_at_589_nm_per_μm": 0, "efficiency_of_an_ideal_solar_cell_0.5_μm_thick_by_direct_absorption_percent": 0.0}, "ground_state": {"method": "r²SCAN+rVV10", "program": "dft", "energy_above_hull_meV_per_atom": 395, "magnetic_order": "none"}, "notes_on_the_results": {"notes": ["Every transition is moved up by 0.77 eV, which makes the least direct gap 4.46 eV, as in HSE06. That is also its band gap.", "The transition across r²SCAN+rVV10's least direct gap, at the zone-boundary point k = (0.5, −0.5, 0), is forbidden or nearly so: its Kane energy 2|p|²/m is under 0.01 eV. The first transition at that point whose mean Kane energy is 1 eV or more lies 0.13 eV higher.", "Some polarisation reaches 1 per μm at 4.53 eV, and at 4.67 eV all of them do, a spread of 0.14 eV. The first polarisation lies at 31° from a and the last at 42° from b, 90° apart.", "Up to 11 eV, the mean ε₂, smoothed, has peaks of 1.5 at 5.0 eV, 4.5 at 5.9 eV, 4.5 at 6.4 eV and 1.6 at 8.3 eV.", "The onsets share the error of HSE06's gap. In our tests on crystals other than halides to which it gave 4 to 6 eV, HSE06 missed 14 measured band gaps by 0.4 eV on average, nearly always too narrow, and 28 edges of absorption by as much, either way."]}, "run_times": {"this_property": ["HSE06 single point with band energies (36 atoms, 18 k-points, bands at 9 k-points): 36 s on 16 vCPUs (AMD EPYC).", "r²SCAN+rVV10 single point with independent-particle optics, 2 runs (36 atoms, 45 k-points): 25 s (1 k-point for the optics, 68 empty bands) and 4.3 min (104 empty bands) on 16 vCPUs (AMD EPYC).", "Together these used 85 vCPU-minutes."]}}